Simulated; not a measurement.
{"formula": "VMoAs2", "space_group": "Pmc2_1", "property": "relaxed structure and formation energy", "method": {"name": "r²SCAN", "program": "dft", "known_error": "On magnetic metals in our tests, it missed measured formation enthalpies by 0.08 eV per atom and volumes by 2% on average. Its competing phases and elements may have used one too. Put on one zero, their energies agreed within 0.13 meV per atom in nine of ten, but about one magnetic run in fifty ended in another state."}, "notes": ["A learned potential took the relaxation's first steps, and DFT finished it. No distortion of lower symmetry was looked for, except any that an order of spins or orbitals brings, so the crystal may be unstable against one.", "The hull is built from a list of measured and predicted phases of these elements, in the same method. Most of those were relaxed by a learned potential and then loosely by DFT, which in a few left the potential's cell as it was.", "In our tests the cohesive energies of 22 transition metals missed by 0.4 eV per atom on average, and a compound carries its elements' errors in proportion.", "The states at the Fermi level are averaged over about 0.1 eV.", "A label such as As1 counts that element's sites, in the structure's order.", "The formation energy is relative to bcc V, bcc Mo and black As (not its usual form).", "Our list of phases has no other structure of this formula, so none was compared.", "The relaxed crystal is itself among the listed phases, one from the Materials Project.", "r²SCAN can give a metal moments that are too large, or that the real one lacks, and can choose the wrong order."], "values": {"formation_energy_eV_per_atom": -0.447, "energy_above_hull_meV_per_atom": 36, "cohesive_energy_eV_per_atom": 4.46, "band_gap_eV": 0.0, "states_at_fermi_level_per_eV_per_atom": 0.37, "unenhanced_sommerfeld_coefficient_mJ_per_K2_per_mol_of_atoms": 0.86, "density_g_per_cm3": 7.71, "volume_Å3_per_atom": 15.98, "magnetic_order": "antiferromagnetic", "kind_of_order_is_decided_in_this_method": true, "net_moment_μB_per_formula_unit": 0.0, "dimensions_of_bonding": 3, "is_polar": true, "nearest_neighbours_Å": {"V–As": 2.46, "Mo–As": 2.5}, "neighbours": {"V": "6 As at 2.46 to 2.65 Å, 2 Mo at 2.95 Å and 2 V at 3.06 Å [VAs₆ octahedron, angles 70 to 109°]", "Mo": "6 As at 2.50 to 2.69 Å, 2 V at 2.95 Å and 2 Mo at 3.06 Å [MoAs₆ octahedron, angles 69 to 108°]", "As1": "2 V at 2.46 and 2.65 Å and 4 Mo (2 at 2.55 and 2 at 2.60 Å)", "As2": "2 Mo at 2.50 and 2.69 Å and 4 V (2 at 2.55 and 2 at 2.57 Å)"}, "lowest_mixture_of_other_formulas": [{"formula": "VAs", "space_group": "Cmcm", "share_of_atoms": 0.5, "formation_energy_eV_per_atom": -0.658, "structure_is_from": "the Materials Project"}, {"formula": "Mo5As4", "space_group": "I4/m", "share_of_atoms": 0.321, "formation_energy_eV_per_atom": -0.315, "structure_is_from": "the Materials Project"}, {"formula": "Mo2As3", "space_group": "C2/m", "share_of_atoms": 0.179, "formation_energy_eV_per_atom": -0.299, "structure_is_from": "the Materials Project"}], "energy_above_that_mixture_meV_per_atom": 36}, "structure": {"cell": {"a": 3.389, "b": 6.376, "c": 5.915}, "sites": [["V", "2a", 0, 0.0602, 0], ["Mo", "2b", 0.5, 0.4389, 0.0154], ["As", "2a", 0, 0.3171, 0.3104], ["As", "2b", 0.5, 0.1766, 0.7022]], "relaxed_in": "r²SCAN", "before_relaxation": {"source": "a calculated one from the Materials Project", "space_group": "Pmc2_1", "cell": {"a": 3.374, "b": 6.317, "c": 5.962}, "sites": [["V", "2a", 0, 0.0662, 0], ["Mo", "2b", 0.5, 0.4354, 0.0186], ["As", "2a", 0, 0.3159, 0.3162], ["As", "2b", 0.5, 0.1731, 0.7015]]}}, "notes_on_the_results": {"notes": ["Through its 6 As, V shares faces with 2 V, edges with 2 V and 4 Mo, and corners with 4 V (V–As–V 126°) and 8 Mo. Through its 6 As, Mo shares faces with 2 Mo, edges with 4 V and 2 Mo, and corners with 8 V and 4 Mo (Mo–As–Mo 125°)."]}, "run_times": {"relaxation_and_ground_state": ["r²SCAN single point, 8 runs (8 atoms): from 16 s (72 k-points, spin-polarised) to 42 s (400 k-points, spin-polarised, light settings) on 4 vCPUs (AMD EPYC), summing to 4.3 min.", "r²SCAN single point, 11 runs (spin-polarised): from 15 s (8 atoms, 360 k-points, light settings) to 52 s (16 atoms, 336 k-points) on 16 vCPUs (AMD EPYC), summing to 4.7 min.", "r²SCAN relaxation, 2 runs (spin-polarised, 6 steps): 26 s (8 atoms, 320 k-points) and 62 s (16 atoms, 150 k-points) on 16 vCPUs (AMD EPYC).", "r²SCAN single point, 2 runs (16 atoms, 200 k-points, spin-polarised, light settings): 35 to 37 s each on 16 vCPUs (AMD EPYC).", "r²SCAN single point with band energies (16 atoms, 336 k-points, bands at 174 k-points, spin-polarised): 98 s on 16 vCPUs (AMD EPYC).", "Together these used 2.7 vCPU-hours."]}}